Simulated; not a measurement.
{"material": "amorphous Ti₀.₈Er₀.₂O₁.₆₃N₀.₁₈ on monolayer MoS₂", "family": "amorphous insulators on monolayer channels", "design": {"channel": "MoS2", "host": "Ti", "guest": "Er", "share": 0.2, "nitrogen": 0.1}, "what": "one periodic stack of amorphous Ti₀.₈Er₀.₂O₁.₆₃N₀.₁₈ and monolayer MoS₂, with two interfaces", "formula": "Er8Mo12Ti33H8N8O70S24", "method": "A stack is periodic, with one perfect trigonal prismatic sheet of 12 formula units between the two faces of a film of the insulator. The film was melted and quenched alone by the learned potential PET-MAD, with every mass set to 25 u, and four hydrogens on each face, which extra anions balance (two H₂O in an oxide). Restraints kept it within 21 Å, the anions apart, and each hydrogen on an anion near its face. That potential, with D3's dispersion, laid the sheet on the film and set the stack's height. Then r²SCAN+rVV10 relaxed its atoms for up to about eight steps at Γ, and r²SCAN at one other k-point lined up the sheet and the film's middle by the potentials at their atoms. The insulator's edges are medians over 6 cells of the glass alone, which PET-MAD quenched and r²SCAN relaxed. They are from PBE0 with 1/ε∞ of exact exchange, in one snapshot of PET-MAD's zero-point and 300 K vibrations. The sheet is cut from the 2H crystal, as r²SCAN+rVV10 relaxes that. Its edges are the free sheet's in HSE06, each moved as spin–orbit coupling moves r²SCAN's. The code is our DFT code, but for the crystal, the spin–orbit shifts and the glass's ε∞, which are VASP's.", "check_against_measurements": {"summary": "This method failed its check, against 20 barriers for holes by photoemission on MoS₂ and WS₂ of one or more layers. A change of insulator was 1.31 eV off (root mean square), where 0.5 was allowed and predicting no change gives 1.28. The values were 1.0 eV off, and the worst, one each of TiO₂ and ZnO, 2.5 eV. Three changes of channel on silica were 0.95 eV off, against 0.57. Six conduction edges by internal photoemission were from 0.4 eV too low to 1.4 eV too high. These figures are from before hydrogen was tethered to the anions in the melt. The channel's gap, which the barrier for electrons subtracts, is unchecked, as are the density, the permittivity and the bonds.", "properties": {}}, "known_limit": "Where our DFT code holds a lanthanide's 4f shell in the core, it uses pslibrary's PAW files with an added f projector. That projector was set by agreement with VASP, so a repeat in VASP isn't wholly independent.", "caveats": ["The barriers rest on the dipoles of the film's faces, which the potential and the assumed amount of hydrogen set, and the standard errors leave that out. The potential feels no long-range field, and nothing keeps a film unpolarised. So a stack's barriers are for the film's middle, between faces whose own can differ by 2 eV. An insulator that is grown on a sheet may meet it quite differently, and its screening of the sheet's gap isn't included.", "A stack has a gap if r²SCAN gives it over 0.3 eV at its one k-point. The others are averaged in, and the mean is unsound if they are the majority.", "The learned potential treated Er as Y. DFT has Er with its 4f shell in the core, so the edges leave out any 4f levels.", "By our own rule, a cell is partly crystallised if its cations' strongest Bragg peak is over half a perfect crystal's. Glassy ones have 0.15 to 0.4 of it, and some lie between.", "The hybrid's gaps of these glasses can miss those of real films by about 2 eV either way. Silica's is 9.9 eV against a measured 8.9 (Afanas'ev and Stesmans, 2000).", "The quick quench leaves defects in some films, such as molecules of water, or silicon with under four anions."], "against_photoemission": "This very pair wasn't compared. In the check's TiO₂ on monolayer MoS₂, the barrier for holes is within 0.1 eV of one group's measured value. In the check's TiO₂ on multilayer MoS₂, the barrier for holes is 2.49 eV above one group's measured value. Those two groups' measurements conflict by about 2.5 eV, once the calculated change with thickness is allowed for. Nitrogen moves the valence edge, and this design may miss by another amount.", "this_stack": {"electron_barrier_ev": 0.668, "hole_barrier_ev": 1.308, "r2scan_gap_at_one_k_point_ev": 1.924}, "mean_of_all_stacks": {"electron_barrier_ev": 0.804, "hole_barrier_ev": 1.172, "percent_with_a_gap": 93.75}, "partly_crystallised": false, "strongest_bragg_peak_of_the_cations": 0.318, "closest_pair_across_without_hydrogen": {"atoms": "S–O", "angstrom": 2.97}, "hydrogens_on_no_anion": 0, "oxygens_with_two_or_more_hydrogens": 0, "quench_ps": 14.7, "structure_from_learned_potential": {"lattice_angstrom": [[11.0, 0.0, 0.0], [-5.5, 9.526, 0.0], [0.0, 0.0, 23.389]], "sites_fractional": [["Mo", 0.1611, 0.6664, 0.0682], ["S", 0.8277, 0.3328, 0.004], ["S", 0.8258, 0.3325, 0.1343], ["Mo", 0.327, 0.9982, 0.0678], ["S", 0.9942, 0.6657, 0.0015], ["S", 0.9943, 0.6676, 0.134], ["Mo", 0.1619, 0.1658, 0.0679], ["S", 0.8269, 0.8326, 0.0014], ["S", 0.8275, 0.832, 0.1344], ["Mo", 0.3275, 0.5003, 0.0681], ["S", 0.9943, 0.1663, 0.0022], ["S", 0.9955, 0.1648, 0.1346], ["Mo", 0.4938, 0.8319, 0.0682], ["S", 0.1604, 0.5002, 0.0023], ["S", 0.1615, 0.5006, 0.1352], ["Mo", 0.4937, 0.3332, 0.0679], ["S", 0.1611, 0.9991, 0.0011], ["S", 0.161, 0.999, 0.1343], ["Mo", 0.6602, 0.6663, 0.0679], ["S", 0.3274, 0.3335, 0.0014], ["S", 0.3275, 0.334, 0.1342], ["Mo", 0.827, 0.9982, 0.0683], ["S", 0.4938, 0.6662, 0.0015], ["S", 0.4943, 0.6663, 0.1346], ["Mo", 0.6595, 0.1644, 0.0686], ["S", 0.3274, 0.8318, 0.0015], ["S", 0.3276, 0.8324, 0.1344], ["Mo", 0.8271, 0.5006, 0.0684], ["S", 0.4945, 0.166, 0.0015], ["S", 0.4933, 0.1661, 0.1344], ["Mo", 0.9942, 0.8329, 0.0675], ["S", 0.6608, 0.4999, 0.0015], ["S", 0.6598, 0.5001, 0.1346], ["Mo", 0.9954, 0.3333, 0.0692], ["S", 0.6605, 0.999, 0.0018], ["S", 0.6605, 0.9987, 0.135], ["Ti", 0.0102, 0.4181, 0.8343], ["Ti", 0.939, 0.82, 0.6776], ["Ti", 0.7046, 0.0175, 0.4279], ["O", 0.5093, 0.3271, 0.3474], ["Ti", 0.7566, 0.8784, 0.5386], ["O", 0.5229, 0.2454, 0.7068], ["O", 0.904, 0.9256, 0.6235], ["Ti", 0.9135, 0.1133, 0.2898], ["Er", 0.3899, 0.3306, 0.5276], ["N", 0.0779, 0.8133, 0.6254], ["O", 0.1826, 0.2785, 0.4514], ["O", 0.4505, 0.2094, 0.4769], ["O", 0.787, 0.1846, 0.6652], ["O", 0.5487, 0.7615, 0.7749], ["O", 0.6118, 0.1127, 0.442], ["O", 0.3512, 0.8281, 0.8408], ["O", 0.6328, 0.1734, 0.5653], ["Er", 0.8995, 0.3324, 0.5862], ["Ti", 0.2373, 0.4938, 0.4722], ["O", 0.979, 0.9132, 0.7446], ["Ti", 0.6473, 0.2745, 0.49], ["O", 0.9391, 0.6509, 0.7124], ["O", 0.1686, 0.6195, 0.4904], ["O", 0.8427, 0.3549, 0.4997], ["O", 0.362, 0.8493, 0.3858], ["Ti", 0.9229, 0.2682, 0.7216], ["O", 0.6178, 0.6103, 0.406], ["O", 0.1376, 0.965, 0.443], ["O", 0.4238, 0.2913, 0.6177], ["O", 0.299, 0.7132, 0.2971], ["Ti", 0.3805, 0.312, 0.697], ["Ti", 0.0458, 0.1777, 0.5113], ["O", 0.0975, 0.3619, 0.5317], ["Er", 0.7905, 0.5916, 0.5733], ["Er", 0.3498, 0.9984, 0.445], ["O", 0.0844, 0.7846, 0.2667], ["Ti", 0.2486, 0.8389, 0.3233], ["O", 0.1144, 0.354, 0.8811], ["O", 0.105, 0.11, 0.8445], ["O", 0.0836, 0.4282, 0.4026], ["O", 0.3404, 0.212, 0.2501], ["Ti", 0.5519, 0.6683, 0.4673], ["O", 0.6255, 0.2115, 0.2822], ["N", 0.3971, 0.5326, 0.511], ["Er", 0.9554, 0.5229, 0.4357], ["O", 0.084, 0.199, 0.3262], ["O", 0.8465, 0.1786, 0.3505], ["O", 0.3784, 0.3907, 0.8546], ["O", 0.1942, 0.6838, 0.7297], ["O", 0.9394, 0.9649, 0.5084], ["Ti", 0.4312, 0.733, 0.3503], ["O", 0.3977, 0.0364, 0.6383], ["Ti", 0.4396, 0.0525, 0.7238], ["N", 0.2791, 0.9038, 0.5408], ["Ti", 0.8099, 0.0242, 0.6479], ["Ti", 0.1311, 0.0048, 0.7892], ["Ti", 0.6606, 0.4783, 0.3731], ["Ti", 0.7141, 0.2492, 0.8139], ["O", 0.5139, 0.9415, 0.6996], ["O", 0.7333, 0.9036, 0.7088], ["Ti", 0.9305, 0.622, 0.3087], ["O", 0.0849, 0.5984, 0.8437], ["O", 0.9743, 0.561, 0.5901], ["O", 0.7966, 0.128, 0.7778], ["O", 0.7741, 0.6408, 0.3158], ["N", 0.6967, 0.6982, 0.5243], ["Ti", 0.4337, 0.1639, 0.301], ["O", 0.0319, 0.4352, 0.6717], ["O", 0.116, 0.3741, 0.7742], ["Er", 0.2616, 0.5357, 0.6983], ["N", 0.8386, 0.3108, 0.8761], ["O", 0.2687, 0.2144, 0.7623], ["O", 0.6664, 0.9283, 0.5979], ["Ti", 0.5758, 0.2606, 0.6168], ["Ti", 0.9644, 0.8525, 0.4552], ["O", 0.466, 0.6893, 0.6579], ["Ti", 0.1094, 0.1721, 0.6345], ["O", 0.8602, 0.856, 0.3952], ["O", 0.7395, 0.4073, 0.6431], ["Er", 0.7156, 0.4763, 0.7288], ["O", 0.2334, 0.6843, 0.6144], ["O", 0.6282, 0.8922, 0.3682], ["O", 0.2696, 0.9583, 0.7544], ["O", 0.7075, 0.4398, 0.4435], ["O", 0.3102, 0.037, 0.3516], ["Ti", 0.2255, 0.9901, 0.5991], ["O", 0.1784, 0.1424, 0.5584], ["O", 0.9679, 0.6979, 0.4981], ["Ti", 0.7226, 0.785, 0.3347], ["Ti", 0.2076, 0.2903, 0.8226], ["O", 0.9162, 0.4837, 0.251], ["O", 0.9878, 0.1502, 0.6953], ["Er", 0.4453, 0.8702, 0.6064], ["O", 0.542, 0.6836, 0.3077], ["O", 0.8738, 0.3858, 0.768], ["O", 0.375, 0.6171, 0.4131], ["O", 0.6437, 0.361, 0.8106], ["O", 0.5457, 0.0665, 0.7925], ["O", 0.7441, 0.6734, 0.6683], ["O", 0.8862, 0.2251, 0.2442], ["O", 0.2422, 0.3477, 0.6565], ["O", 0.6165, 0.3903, 0.5493], ["O", 0.3752, 0.9736, 0.2633], ["O", 0.8181, 0.9233, 0.2813], ["O", 0.0621, 0.7066, 0.3665], ["Ti", 0.0668, 0.6401, 0.6651], ["N", 0.4949, 0.4913, 0.7221], ["Ti", 0.8048, 0.303, 0.2969], ["O", 0.187, 0.0813, 0.6654], ["Ti", 0.6257, 0.9462, 0.7606], ["O", 0.104, 0.8578, 0.8337], ["Ti", 0.0409, 0.2527, 0.3939], ["Ti", 0.189, 0.766, 0.8034], ["O", 0.9067, 0.141, 0.4522], ["N", 0.6294, 0.8748, 0.4822], ["N", 0.8281, 0.4483, 0.3495], ["O", 0.9432, 0.1506, 0.5847], ["Ti", 0.591, 0.6909, 0.705], ["Ti", 0.1341, 0.7146, 0.5472], ["H", 0.306, 0.2719, 0.2637], ["H", 0.1032, 0.8152, 0.2276], ["H", 0.4264, 0.9473, 0.2377], ["H", 0.9768, 0.4937, 0.2195], ["H", 0.4189, 0.928, 0.8388], ["H", 0.0648, 0.2919, 0.9126], ["H", 0.4615, 0.39, 0.8413], ["H", 0.8232, 0.3724, 0.9045]]}, "structure_after_r2scan": {"lattice_angstrom": [[11.0, 0.0, 0.0], [-5.5, 9.526, 0.0], [0.0, 0.0, 23.389]], "sites_fractional": [["Mo", 0.0862, 0.6263, 0.0654], ["S", 0.7517, 0.2912, 0.9999], ["S", 0.7525, 0.2919, 0.1327], ["Mo", 0.2533, 0.9594, 0.0648], ["S", 0.9194, 0.625, 0.9982], ["S", 0.9194, 0.628, 0.1315], ["Mo", 0.0875, 0.126, 0.0643], ["S", 0.7527, 0.7921, 0.9976], ["S", 0.7537, 0.7928, 0.1315], ["Mo", 0.2537, 0.4595, 0.0654], ["S", 0.9204, 0.127, 0.9978], ["S", 0.9204, 0.1236, 0.1309], ["Mo", 0.4198, 0.7918, 0.0653], ["S", 0.0859, 0.4597, 0.9994], ["S", 0.0865, 0.4594, 0.1323], ["Mo", 0.4204, 0.2927, 0.0652], ["S", 0.0875, 0.9595, 0.9974], ["S", 0.0865, 0.9595, 0.1314], ["Mo", 0.5866, 0.6258, 0.0649], ["S", 0.2547, 0.2936, 0.9983], ["S", 0.2532, 0.2922, 0.1317], ["Mo", 0.7532, 0.9586, 0.0645], ["S", 0.4196, 0.6256, 0.9982], ["S", 0.4206, 0.6257, 0.1322], ["Mo", 0.5859, 0.1251, 0.0658], ["S", 0.253, 0.792, 0.9984], ["S", 0.2532, 0.7931, 0.1318], ["Mo", 0.7528, 0.459, 0.0657], ["S", 0.4206, 0.1261, 0.9982], ["S", 0.4194, 0.1257, 0.1319], ["Mo", 0.92, 0.7934, 0.0643], ["S", 0.5871, 0.459, 0.9984], ["S", 0.5862, 0.4594, 0.1323], ["Mo", 0.9193, 0.292, 0.0658], ["S", 0.5856, 0.9588, 0.9984], ["S", 0.5871, 0.9583, 0.1322], ["Ti", 0.048, 0.445, 0.8332], ["Ti", 0.9555, 0.831, 0.6813], ["Ti", 0.7244, 0.0133, 0.4311], ["O", 0.538, 0.3342, 0.3505], ["Ti", 0.7752, 0.8735, 0.5467], ["O", 0.5454, 0.2762, 0.7028], ["O", 0.9115, 0.9322, 0.6281], ["Ti", 0.9352, 0.1217, 0.2909], ["Er", 0.3929, 0.3191, 0.5224], ["N", 0.1085, 0.8321, 0.6291], ["O", 0.1999, 0.2835, 0.4545], ["O", 0.471, 0.2137, 0.4691], ["O", 0.8046, 0.2032, 0.6664], ["O", 0.5778, 0.788, 0.7867], ["O", 0.6319, 0.1107, 0.4453], ["O", 0.4101, 0.8682, 0.8313], ["O", 0.6529, 0.1833, 0.564], ["Er", 0.9219, 0.3464, 0.5886], ["Ti", 0.2565, 0.4977, 0.4732], ["O", 0.0022, 0.9271, 0.7471], ["Ti", 0.6591, 0.2695, 0.4899], ["O", 0.9524, 0.6582, 0.7083], ["O", 0.1923, 0.6291, 0.4895], ["O", 0.8608, 0.3894, 0.507], ["O", 0.3842, 0.8536, 0.3869], ["Ti", 0.9453, 0.2857, 0.7226], ["O", 0.6461, 0.6231, 0.4086], ["O", 0.166, 0.9894, 0.445], ["O", 0.4313, 0.2973, 0.6139], ["O", 0.3231, 0.716, 0.2985], ["Ti", 0.3902, 0.3243, 0.6933], ["Ti", 0.0556, 0.1829, 0.514], ["O", 0.1062, 0.3688, 0.5314], ["Er", 0.812, 0.5638, 0.5456], ["Er", 0.3673, 0.0002, 0.4446], ["O", 0.1107, 0.7804, 0.2648], ["Ti", 0.2737, 0.8428, 0.3231], ["O", 0.1331, 0.3581, 0.8787], ["O", 0.1347, 0.1248, 0.8453], ["O", 0.1023, 0.4327, 0.4038], ["O", 0.3527, 0.2178, 0.257], ["Ti", 0.5744, 0.6681, 0.4711], ["O", 0.645, 0.2154, 0.2814], ["N", 0.4122, 0.5276, 0.5121], ["Er", 0.9847, 0.5359, 0.4341], ["O", 0.1069, 0.2052, 0.3277], ["O", 0.868, 0.1842, 0.3508], ["O", 0.404, 0.4088, 0.8528], ["O", 0.2154, 0.6968, 0.7282], ["O", 0.9528, 0.9653, 0.5113], ["Ti", 0.4535, 0.735, 0.3526], ["O", 0.4241, 0.0579, 0.6395], ["Ti", 0.466, 0.0852, 0.7263], ["N", 0.305, 0.918, 0.5419], ["Ti", 0.8171, 0.037, 0.6512], ["Ti", 0.1564, 0.017, 0.791], ["Ti", 0.6874, 0.4877, 0.3752], ["Ti", 0.7501, 0.2948, 0.8142], ["O", 0.5296, 0.9647, 0.7074], ["O", 0.7387, 0.9307, 0.7145], ["Ti", 0.9538, 0.6261, 0.3087], ["O", 0.1446, 0.6253, 0.8444], ["O", 0.0008, 0.5799, 0.5888], ["O", 0.8152, 0.1539, 0.7813], ["O", 0.8022, 0.6521, 0.3191], ["N", 0.7101, 0.6927, 0.5325], ["Ti", 0.4544, 0.1707, 0.3031], ["O", 0.0483, 0.4463, 0.6701], ["O", 0.1449, 0.3915, 0.7716], ["Er", 0.2784, 0.5451, 0.6914], ["N", 0.8743, 0.3553, 0.8773], ["O", 0.2904, 0.2236, 0.7616], ["O", 0.6777, 0.9354, 0.6], ["Ti", 0.5891, 0.2734, 0.6138], ["Ti", 0.9924, 0.87, 0.4549], ["O", 0.4823, 0.7206, 0.668], ["Ti", 0.116, 0.1727, 0.6355], ["O", 0.8858, 0.8762, 0.3963], ["O", 0.7555, 0.4297, 0.6339], ["Er", 0.7268, 0.499, 0.7204], ["O", 0.2579, 0.691, 0.6129], ["O", 0.6478, 0.896, 0.3693], ["O", 0.2912, 0.9742, 0.7523], ["O", 0.7366, 0.4599, 0.4472], ["O", 0.3324, 0.041, 0.353], ["Ti", 0.2491, 0.0043, 0.6005], ["O", 0.1876, 0.1459, 0.5593], ["O", 0.9979, 0.7116, 0.4912], ["Ti", 0.7467, 0.7943, 0.336], ["Ti", 0.2347, 0.3056, 0.82], ["O", 0.9267, 0.4853, 0.2491], ["O", 0.9994, 0.1588, 0.697], ["Er", 0.464, 0.8847, 0.6158], ["O", 0.5654, 0.6867, 0.3104], ["O", 0.9128, 0.4137, 0.7689], ["O", 0.3966, 0.62, 0.4156], ["O", 0.6847, 0.4101, 0.8057], ["O", 0.5753, 0.1193, 0.793], ["O", 0.7577, 0.7026, 0.6917], ["O", 0.9117, 0.2368, 0.2453], ["O", 0.2476, 0.3522, 0.6537], ["O", 0.6114, 0.3792, 0.5438], ["O", 0.401, 0.9799, 0.2645], ["O", 0.8391, 0.9314, 0.2818], ["O", 0.0862, 0.7146, 0.3665], ["Ti", 0.0866, 0.6572, 0.6634], ["N", 0.4897, 0.5039, 0.7201], ["Ti", 0.8239, 0.3086, 0.2966], ["O", 0.2039, 0.0929, 0.6664], ["Ti", 0.6396, 0.9732, 0.7705], ["O", 0.1393, 0.8684, 0.8336], ["Ti", 0.0614, 0.2573, 0.3952], ["Ti", 0.2327, 0.7901, 0.8], ["O", 0.9237, 0.1463, 0.453], ["N", 0.6555, 0.873, 0.4853], ["N", 0.8527, 0.4551, 0.351], ["O", 0.9522, 0.1569, 0.5853], ["Ti", 0.6004, 0.7122, 0.7183], ["Ti", 0.166, 0.7257, 0.5474], ["H", 0.2775, 0.2265, 0.275], ["H", 0.138, 0.7888, 0.2252], ["H", 0.4621, 0.9622, 0.2409], ["H", 0.9898, 0.4884, 0.2196], ["H", 0.432, 0.9453, 0.8567], ["H", 0.0754, 0.2899, 0.9072], ["H", 0.4909, 0.4151, 0.8399], ["H", 0.8681, 0.4238, 0.905]]}, "definitions": "The barrier for holes is the channel's valence edge less the insulator's, and that for electrons is the insulator's conduction edge less the channel's. By our own rule, the glass's valence edge passes over one filled level for every 20 anions, which in oxides usually puts it 0.2 to 0.7 eV under the highest, and with nitrogen can put it further. Its conduction edge passes over up to as many empty levels that are spread over fewer than ten atoms.", "run_times": ["r²SCAN and HSE06 on the channel in our DFT code, 2 runs (3 to 12 atoms): 8 to 30 s each on 16 vCPUs (AMD EPYC, Intel Xeon).", "melt, quench and vibrations of the glass with PET-MAD, 6 runs (104 atoms): 1,837 to 2,797 s each on 4 vCPUs (AMD EPYC).", "r²SCAN relaxation of the glass in our DFT code, 6 runs (104 atoms): 182 to 659 s each on 16 vCPUs (AMD EPYC).", "levels of the glass in our DFT code, once with HSE06 and twice with dielectric-dependent PBE0, 6 runs (104 atoms): 311 to 528 s each on 16 vCPUs (AMD EPYC, Intel Xeon).", "melt and quench of the film with PET-MAD, 16 runs (127 atoms): 792 to 2,170 s each on 4 vCPUs (AMD EPYC, Intel Xeon).", "relaxation of the sheet on the film with PET-MAD and D3, 16 runs (163 atoms): 271 to 661 s each on 4 vCPUs (AMD EPYC, Intel Xeon).", "r²SCAN+rVV10 relaxation of the stack in our DFT code, 16 runs (163 atoms): 82 to 175 s each on 16 vCPUs (AMD EPYC)."]}